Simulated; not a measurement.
{"formula": "Mn2Fe2NiIrAl2", "space_group": "P-4m2", "property": "plasma frequency and Fermi velocity", "method": {"name": "r²SCAN", "program": "The DFT code and BoltzTraP2 26.3.1", "known_error": "In our tests on 28 metals, its plasma frequencies missed the measured ones by 13% in the median and were mostly too high, most of all in the magnets Fe and FeSn, at 1.7 and 2.6 times the measured."}, "notes": ["BoltzTraP2 interpolated the bands from 469 irreducible k-points. The sums over the Fermi surface are at 300 K, without spin–orbit coupling. The plasma frequency is Drude's, unscreened. All electrons are taken to have one mean free path λ, which isn't calculated. Correlations that make electrons heavier are left out.", "These are the figures of the magnetic order that is given, and can change much with that order.", "The remaining notes are on the crystal's structure and ground state.", "r²SCAN puts the magnetic metals Cr, Fe and Co too low in energy beside many of their compounds, so one that has been made can seem unstable, most of all where that element is among its competing phases.", "r²SCAN can give a metal moments that are too large, or that the real one lacks, and can choose the wrong order."], "caution": "The crystal's structure or ground state is in some doubt; see the notes after the results.", "values": {"plasma_frequency_eV": 2.28, "rms_fermi_velocity_1e5_m_per_s": 1.97, "resistivity_times_mean_free_path_1e-16_ohm_m2": 22.7, "lowest_plasma_frequency_eV": 0.86, "highest_plasma_frequency_eV": 2.72, "resistivity_times_mean_free_path_along_best_axis_1e-16_ohm_m2": 16.3, "resistivity_times_mean_free_path_along_worst_axis_1e-16_ohm_m2": 100}, "structure": {"cell": {"a": 4.066, "c": 6.069}, "sites": [["Mn", "2g", 0, 0.5, 0.2336], ["Fe", "1a", 0, 0, 0], ["Fe", "1c", 0.5, 0.5, 0.5], ["Ni", "1b", 0.5, 0.5, 0], ["Ir", "1d", 0, 0, 0.5], ["Al", "2g", 0, 0.5, 0.7671]], "relaxed_in": "r²SCAN", "starting_structure": "a calculated one from the Open Quantum Materials Database"}, "ground_state": {"method": "r²SCAN", "program": "dft", "energy_above_hull_meV_per_atom": 95, "magnetic_order": "antiferromagnetic"}, "notes_on_the_results": {"notes": ["The plasma frequency is 2.72 eV in the ab plane and 0.86 along c, with a root mean square of 2.28. On their own k-mesh, these sums have 0.64 states per eV and atom at the Fermi level.", "The resistivity times λ is 16.3 × 10⁻¹⁶ Ω m² in the ab plane and 100 along c, with a harmonic mean of 22.7.", "The remaining notes are on the crystal's structure and ground state.", "In its magnetic order, a distortion strains the crystal by up to 0.4% and shifts atoms by up to 0.03 Å, which is averaged out in the structure that is given."]}, "run_times": {"this_property": ["r²SCAN single point with band energies, 6 runs (16 atoms, 432 k-points, spin-polarised): from 48 s (bands at 80 k-points) to 98 s (bands at 320 k-points) on 16 vCPUs (AMD EPYC), summing to 7.2 min.", "BoltzTraP2, band interpolation and Boltzmann transport, 3 runs (16 atoms, 20 bands): from 6 s (80 irreducible k-points) to 8 s (469 irreducible k-points) on 4 vCPUs (AMD EPYC), summing to 20 s.", "Together these used 1.9 vCPU-hours."]}}